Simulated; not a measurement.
{"guest": "Sn", "face": "tetragonal MoSi₂(112)", "about": "Sn in place of Si, from the face inwards. That bears on whether it gathers at the face of a growing film of MoSi2, or is buried in it. The face was cut from the crystal with a = 3.22, c = 7.87 Å, with Si outermost. Its outer atoms shift off their symmetric places, in patterns that lie within 0.02 eV a cell of one another.", "method": "Plane-wave PAW DFT in VASP 6.6.1, with its usual datasets at 450 eV. rev-vdW-DF2 made the structures, from the proposals of the learned potential PET-MAD. RPBE, BEEF-vdW and r²SCAN+rVV10 are single points on those, with all lengths scaled to each one's own lattice. The face is an ideal one, in a small cell with no other defect, and energies are electronic unless they say otherwise. The slab is Mo20Si48, 10.3 Å thick with its lowest 20 atoms held, in a cell of 0.83 nm² by 24 Å. Its k-mesh is 3×2 shifted for structures and 4×4 shifted for energies, which are extrapolated from a Gaussian smearing of 0.2 eV, and have a dipole correction. The slab's runs have no spin, and each state was tested for a magnet from one start in rev-vdW-DF2. As the clean slab relaxed, an atom moved by 0.34 Å from the ideal cut. Against rev-vdW-DF2's, lengths are +0.5% in RPBE, +0.0% in BEEF-vdW, -0.5% in r²SCAN+rVV10. The guest is counted from solid α-Sn, and the atom that it replaces from solid Si, which needn't be in equilibrium with this compound.", "search": "One Si atom was replaced in each of 4 of its planes. At each site, PET-MAD relaxed 32 starts up to 1.5 Å off the site, and DFT the lowest one or two that stayed within 2.4 Å of it and left the other atoms on theirs. Any structure in which whole planes of the film had slid was set aside, even if lower, since these values are for the unfaulted film. The guest may be lower between the atoms, on top of the face, or where a neighbour has filled the site, none of which is sought here, and nor is any barrier.", "known_errors": ["Our check against measurements, mostly quoted ones, had only lone atoms in pure metals, with no halogen and only two on a lattice site. It added the interstitials' zero-point energies. For the deepest H's energy against the enthalpy of solution in the bulk, in 14 cases (H), rev-vdW-DF2 was off by a mean 0.11 eV (24% of their mean size), and by 21% in the changes between them, which met our mark. The first figure is 42% in RPBE, 52% in BEEF-vdW and 23% in r²SCAN+rVV10. For the face's state against the deepest, beside the enthalpy of segregation, in 15 cases (C, S, Si and H), rev-vdW-DF2 was off by a mean 0.29 eV (23% of their mean size), and by 56% in the changes between them, which missed our mark. The first figure is 25% in RPBE, 25% in BEEF-vdW and 30% in r²SCAN+rVV10. Those on a lattice site were off by 0.70 eV (50%) and 0.75 eV (79%), against measurements that we had marked beforehand as weak.", "In random samples, the differences between a case's states and tops moved by a mean 0.01 eV (1% of their mean size) and at most 0.10 eV, in 174 cases, with two more k-points each way in rev-vdW-DF2. Lone atoms' formation energies then moved by a mean 0.01 eV (1% of their mean size) and at most 0.14 eV, in 171 cases. The Bader charges' grid wasn't tested.", "Our DFT code, a second code with its own datasets, differed on the energies between states and tops by a mean 0.02 eV (1% of their mean size) and at most 0.14 eV, in 122 cases, and in r²SCAN+rVV10 by a mean 0.02 eV (1% of their mean size) and at most 0.15 eV, in 122 cases. It didn't repeat the formation energies.", "On lattice sites, a larger slab moved those differences in rev-vdW-DF2 by a mean 0.11 eV (13% of their mean size) and at most 0.53 eV, in 18 cases, and the formation energies by a mean 0.09 eV (5% of their mean size) and at most 0.59 eV, in 20 cases.", "Between the atoms, a larger slab moved those differences in rev-vdW-DF2 by a mean 0.08 eV (4% of their mean size) and at most 0.37 eV, in 9 cases, and the formation energies by a mean 0.05 eV (4% of their mean size) and at most 0.20 eV, in 9 cases.", "With three times the starts, on the same potential, 1 of 119 states and 1 of 15 tops were new or over 0.05 eV lower."], "sites": [{"site_under_the_outermost_atoms_Å": 0.0, "the_guest_lies": "in the site", "formation_energy_eV": {"rev-vdW-DF2": -0.48, "RPBE": -0.39, "BEEF-vdW": -0.48, "r²SCAN+rVV10": -0.39, "range": "0.09 eV, 21% of their mean size", "signs": "agree"}, "energy_over_that_at_4.4_Å_eV": {"rev-vdW-DF2": -2.26, "RPBE": -2.35, "BEEF-vdW": -2.47, "r²SCAN+rVV10": -2.28, "range": "0.21 eV, 9% of their mean size", "signs": "agree"}, "in_rev-vdW-DF2": {"move_off_the_site_Å": 0.73, "height_over_the_clean_face's_outermost_atoms_Å": 0.7, "nearest_neighbours_Å": {"Si": [2.85, 2.87, 3.07, 3.31, 3.35], "Mo": [2.89, 3.05]}, "bader_charge_e": 0.29, "largest_move_of_a_film_atom_Å": 0.14, "it_and_its_neighbours_Å": "Sn 0.00 0.00 0.70; Si -2.24 1.29 -0.48; Si 2.26 1.30 -0.49; Mo 0.02 -2.19 -1.18; Mo 0.02 2.42 -1.16; Si 0.01 0.14 -2.36; Si -2.23 -0.97 -1.55; Si 2.26 -0.98 -1.56"}}, {"site_under_the_outermost_atoms_Å": 0.5, "the_guest_lies": "in the site", "formation_energy_eV": {"rev-vdW-DF2": 0.12, "RPBE": 0.24, "BEEF-vdW": 0.17, "r²SCAN+rVV10": 0.19, "range": "0.12 eV, 67% of their mean size", "signs": "agree"}, "energy_over_that_at_4.4_Å_eV": {"rev-vdW-DF2": -1.67, "RPBE": -1.72, "BEEF-vdW": -1.82, "r²SCAN+rVV10": -1.7, "range": "0.15 eV, 9% of their mean size", "signs": "agree"}, "in_rev-vdW-DF2": {"move_off_the_site_Å": 0.52, "height_over_the_clean_face's_outermost_atoms_Å": 0.05, "nearest_neighbours_Å": {"Si": [2.82, 2.83, 2.84, 2.85], "Mo": [2.86, 2.87, 3.07]}, "bader_charge_e": 0.14, "largest_move_of_a_film_atom_Å": 0.48, "it_and_its_neighbours_Å": "Sn 0.00 0.00 0.05; Si -0.01 2.29 -1.59; Si 0.00 -2.28 -1.62; Si 2.55 -1.24 -0.02; Si -2.56 -1.24 -0.02; Mo -2.32 1.16 -1.16; Mo 2.33 1.16 -1.16; Mo 0.00 0.03 -3.02"}}, {"site_under_the_outermost_atoms_Å": 2.5, "the_guest_lies": "in the site", "formation_energy_eV": {"rev-vdW-DF2": 2.11, "RPBE": 2.3, "BEEF-vdW": 2.31, "r²SCAN+rVV10": 2.26, "range": "0.20 eV, 9% of their mean size", "signs": "agree"}, "energy_over_that_at_4.4_Å_eV": {"rev-vdW-DF2": 0.32, "RPBE": 0.33, "BEEF-vdW": 0.32, "r²SCAN+rVV10": 0.37, "range": "0.05 eV, 15% of their mean size", "signs": "agree"}, "in_rev-vdW-DF2": {"move_off_the_site_Å": 0.12, "height_over_the_clean_face's_outermost_atoms_Å": -2.37, "nearest_neighbours_Å": {"Si": [2.67, 2.7, 2.71, 2.72, 2.74, 3.15, 3.18, 3.2, 3.24], "Mo": [2.68, 2.69, 2.72, 2.72, 2.74]}, "bader_charge_e": 0.22, "largest_move_of_a_film_atom_Å": 0.38, "it_and_its_neighbours_Å": "Sn 0.00 0.00 -2.37; Si -0.01 -2.30 -3.73; Mo -0.02 2.36 -1.09; Mo -0.02 -2.34 -1.05; Si -0.45 -0.12 0.29; Si 2.29 -1.14 -1.45; Si -0.01 2.36 -3.71; Mo -0.01 0.07 -5.09; Mo 2.31 1.24 -3.09; Mo -2.34 1.23 -3.08; Si -2.35 -1.12 -1.50; Si 2.19 1.21 -0.45; Si 2.26 -1.05 -4.34; Si -2.28 -1.05 -4.34; Si -2.33 1.23 -0.47"}}, {"site_under_the_outermost_atoms_Å": 4.4, "the_guest_lies": "in the site", "formation_energy_eV": {"rev-vdW-DF2": 1.79, "RPBE": 1.96, "BEEF-vdW": 1.99, "r²SCAN+rVV10": 1.89, "range": "0.20 eV, 10% of their mean size", "signs": "agree"}, "in_rev-vdW-DF2": {"move_off_the_site_Å": 0.09, "height_over_the_clean_face's_outermost_atoms_Å": -4.27, "nearest_neighbours_Å": {"Mo": [2.67, 2.69, 2.72, 2.72, 2.77], "Si": [2.69, 2.69, 2.73, 2.73, 2.91, 3.13, 3.13]}, "bader_charge_e": 0.21, "largest_move_of_a_film_atom_Å": 0.22, "it_and_its_neighbours_Å": "Sn 0.00 0.00 -4.27; Mo 0.00 -2.34 -3.00; Mo 0.00 2.37 -3.01; Si -2.35 -1.16 -3.65; Si 2.35 -1.16 -3.65; Mo 2.32 1.20 -5.04; Mo -2.33 1.19 -5.04; Si 0.00 2.33 -5.69; Si 0.00 -2.32 -5.72; Mo 0.00 0.04 -7.04; Si -0.01 0.04 -1.36; Si 2.27 1.14 -2.45; Si -2.27 1.14 -2.45"}}], "run_times": ["rev-vdW-DF2 single points on a crystal at several volumes in VASP, 3 runs (2 to 3 atoms): 395 to 444 s each on 16 vCPUs (AMD EPYC).", "RPBE single points on a crystal at several volumes in VASP, 3 runs (2 to 3 atoms): 23 to 72 s each on 16 vCPUs (AMD EPYC, Intel Xeon).", "BEEF-vdW single points on a crystal at several volumes in VASP, 3 runs (2 to 3 atoms): 395 to 454 s each on 16 vCPUs (AMD EPYC, Intel Xeon).", "r²SCAN+rVV10 single points on a crystal at several volumes in VASP, 3 runs (2 to 3 atoms): 303 to 568 s each on 16 vCPUs (AMD EPYC).", "a search with the learned potential PET-MAD, 5 runs (68 atoms): 45 to 115 s each on 16 vCPUs (AMD EPYC).", "rev-vdW-DF2 relaxation of a slab in VASP, with the learned potential PET-MAD choosing the steps, 10 runs (68 atoms): 431 to 1,011 s each on 16 vCPUs (AMD EPYC, Intel Xeon).", "rev-vdW-DF2 single point on a slab in VASP, with Bader's charges by critic2, 6 runs (68 atoms): 523 to 2,246 s each on 16 vCPUs (AMD EPYC, Intel Xeon).", "RPBE, BEEF-vdW and r²SCAN+rVV10 single points on a slab in VASP, 5 runs (68 atoms): 1,889 to 4,400 s each on 16 vCPUs (AMD EPYC, Intel Xeon).", "rev-vdW-DF2 test for spin in VASP, 5 runs (68 atoms): 999 to 1,603 s each on 16 vCPUs (AMD EPYC, Intel Xeon)."]}